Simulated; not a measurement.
{"material": "amorphous HfSrO₃ on InGaP₂", "family": "amorphous insulators on silicon, germanium and other cubic channels", "design": {"channel": "InGaP2", "host": "Hf", "guest": "Sr", "share": 0.5, "nitrogen": 0}, "what": "one periodic stack of amorphous HfSrO₃ and InGaP₂(001), with two interfaces", "formula": "Ga24Hf25In24Sr25O87P40", "method": "A stack is periodic, with two abrupt interfaces on InGaP₂(001), and has no native oxide, interlayer, hydrogen or fixed charge. Both of the channel's faces end in Ga and In. The insulator has just enough extra anions to take the electrons of the faces' cut bonds. The channel is an unstrained, ordered cell of eight atoms, and not a random alloy. The insulator was melted and quenched between the faces by the learned potential PET-MAD, with every mass set to 25 u, under restraints that keep the channel whole, its back bonds free of anions, the anions apart and the film unpolarised. Then r²SCAN relaxed it for up to about eight steps at one k-point, with the channel's inner planes held, and lined up the two sides by the potentials at their atoms. The insulator's edges are medians over 6 cells of the glass alone, which PET-MAD quenched and r²SCAN relaxed. They are from PBE0 with 1/ε∞ of exact exchange, in one snapshot of PET-MAD's zero-point and 300 K vibrations. The channel's edges are HSE06's at r²SCAN's lattice, with the valence edge raised as spin–orbit coupling raises r²SCAN's. The code is our DFT code, but for the channel's lattice and spin–orbit shift and the glass's ε∞, which are VASP's.", "check_against_measurements": {"summary": "This method failed its check, against internal photoemission from one group on 12 channels and photoemission from seven groups on silicon. Between channels, a change in the insulator's conduction edge over the channel's valence edge was 0.68 eV off (root mean square), where 0.5 was allowed and predicting no change gives 0.70. A change of insulator was 0.69 eV off for electrons, against 0.64, and 0.87 for holes, against 0.92. Without silica, both were about twice as far off as predicting no change. Against internal photoemission, the conduction edges of insulators other than silica lay 0.5 eV too low on silicon, on average, and 0.5 eV too high on germanium. Barriers for holes were 0.7 eV too high on average, and Al₂O₃'s and HfO₂'s on silicon 0.9 to 2.3 eV too high. Nine of the alloy channels weren't compared, SiGe among them. The channel's gap, which the barrier for electrons subtracts, is unchecked, as are the density, the permittivity and the bonds.", "properties": {}}, "caveats": ["The potential feels no long-range field, and it sets where the ions near the interface end up, and so the interface's dipole. Melting eight pairs again in r²SCAN moved their mean barriers by up to 0.7 eV, and the standard errors leave that out.", "A stack has a gap if r²SCAN gives it over 0.3 eV at its one k-point. The others are averaged in, and the mean is unsound if they are the majority.", "By our own rule, a cell is partly crystallised if its cations' strongest Bragg peak is over half a perfect crystal's. Glassy ones have 0.15 to 0.4 of it, and some lie between.", "The hybrid's gaps of these glasses can miss those of real films by about 2 eV either way. Silica's is 9.9 eV against a measured 8.9 (Afanas'ev and Stesmans, 2000)."], "this_stack": {"electron_barrier_ev": 1.564, "hole_barrier_ev": 2.335, "r2scan_gap_at_one_k_point_ev": 1.903}, "mean_of_all_stacks": {"electron_barrier_ev": 1.654, "hole_barrier_ev": 2.245, "percent_with_a_gap": 100.0}, "partly_crystallised": false, "strongest_bragg_peak_of_the_cations": 0.208, "mean_atom_of_the_channel_faces": {"bonds_to_insulator_anions": 2.188, "bonds_to_insulator_cations": 0.0, "bonds_along_the_face": 0.0, "share_with_under_four_bonds": 0.0}, "largest_force_left_ev_angstrom": 0.221, "quench_ps": 13.8, "structure_from_learned_potential": {"lattice_angstrom": [[11.355, 0.0, 0.0], [0.0, 11.355, 0.0], [0.0, 0.0, 33.056]], "sites_fractional": [["Ga", 0.0164, 0.9941, 0.4311], ["In", 0.2455, 0.2339, 0.4351], ["Ga", 0.9925, 0.4444, 0.4354], ["In", 0.2789, 0.7572, 0.4286], ["Ga", 0.4896, 0.9768, 0.4321], ["In", 0.7436, 0.2514, 0.4314], ["Ga", 0.5088, 0.5227, 0.4186], ["In", 0.7385, 0.722, 0.4318], ["P", 0.118, 0.3586, 0.3872], ["P", 0.3935, 0.1253, 0.3914], ["P", 0.1196, 0.8657, 0.3879], ["P", 0.3859, 0.6351, 0.3788], ["P", 0.6191, 0.3761, 0.3847], ["P", 0.8828, 0.1168, 0.3913], ["P", 0.6157, 0.863, 0.388], ["P", 0.8986, 0.6133, 0.394], ["Ga", 0.9959, 0.2427, 0.3446], ["In", 0.2531, 0.0027, 0.3456], ["Ga", 0.0004, 0.7462, 0.3451], ["In", 0.245, 0.4954, 0.3439], ["Ga", 0.5007, 0.2506, 0.3442], ["In", 0.7479, 0.9964, 0.3455], ["Ga", 0.5055, 0.7557, 0.3403], ["In", 0.7568, 0.5037, 0.3443], ["P", 0.1144, 0.125, 0.3006], ["P", 0.3856, 0.375, 0.3006], ["P", 0.1144, 0.625, 0.3006], ["P", 0.3856, 0.875, 0.3006], ["P", 0.6144, 0.125, 0.3006], ["P", 0.8856, 0.375, 0.3006], ["P", 0.6144, 0.625, 0.3006], ["P", 0.8856, 0.875, 0.3006], ["Ga", 0.0, 0.0, 0.2576], ["In", 0.25, 0.25, 0.2576], ["Ga", 0.0, 0.5, 0.2576], ["In", 0.25, 0.75, 0.2576], ["Ga", 0.5, 0.0, 0.2576], ["In", 0.75, 0.25, 0.2576], ["Ga", 0.5, 0.5, 0.2576], ["In", 0.75, 0.75, 0.2576], ["P", 0.1144, 0.375, 0.2147], ["P", 0.3856, 0.125, 0.2147], ["P", 0.1144, 0.875, 0.2147], ["P", 0.3856, 0.625, 0.2147], ["P", 0.6144, 0.375, 0.2147], ["P", 0.8856, 0.125, 0.2147], ["P", 0.6144, 0.875, 0.2147], ["P", 0.8856, 0.625, 0.2147], ["Ga", 0.0, 0.25, 0.1718], ["In", 0.25, 0.0, 0.1718], ["Ga", 0.0, 0.75, 0.1718], ["In", 0.25, 0.5, 0.1718], ["Ga", 0.5, 0.25, 0.1718], ["In", 0.75, 0.0, 0.1718], ["Ga", 0.5, 0.75, 0.1718], ["In", 0.75, 0.5, 0.1718], ["P", 0.1144, 0.125, 0.1288], ["P", 0.3856, 0.375, 0.1288], ["P", 0.1144, 0.625, 0.1288], ["P", 0.3856, 0.875, 0.1288], ["P", 0.6144, 0.125, 0.1288], ["P", 0.8856, 0.375, 0.1288], ["P", 0.6144, 0.625, 0.1288], ["P", 0.8856, 0.875, 0.1288], ["Ga", 0.0049, 0.0018, 0.0867], ["In", 0.2342, 0.2613, 0.0846], ["Ga", 0.9974, 0.502, 0.0838], ["In", 0.247, 0.7524, 0.0851], ["Ga", 0.5043, 0.9975, 0.0867], ["In", 0.7472, 0.254, 0.0857], ["Ga", 0.4966, 0.5055, 0.0875], ["In", 0.7501, 0.7506, 0.0845], ["P", 0.1113, 0.3902, 0.037], ["P", 0.3818, 0.1257, 0.0482], ["P", 0.1268, 0.8909, 0.0398], ["P", 0.3888, 0.6308, 0.0427], ["P", 0.6212, 0.3974, 0.0459], ["P", 0.8883, 0.125, 0.0464], ["P", 0.6237, 0.8848, 0.0393], ["P", 0.8827, 0.6271, 0.04], ["Ga", 0.9692, 0.2626, 0.0007], ["In", 0.3112, 0.9706, 0.9989], ["Ga", 0.9939, 0.7728, 0.003], ["In", 0.2869, 0.5075, 0.9905], ["Ga", 0.4888, 0.2737, 0.0145], ["In", 0.788, 0.9929, 0.9982], ["Ga", 0.5157, 0.7449, 0.0006], ["In", 0.7349, 0.5177, 0.9908], ["O", 0.3941, 0.189, 0.6281], ["Sr", 0.0613, 0.4254, 0.5716], ["O", 0.0053, 0.3903, 0.7545], ["O", 0.781, 0.8415, 0.6859], ["O", 0.619, 0.9917, 0.8111], ["O", 0.919, 0.1642, 0.7203], ["O", 0.9896, 0.6175, 0.5596], ["Hf", 0.3722, 0.0341, 0.6018], ["O", 0.4541, 0.0346, 0.7465], ["Hf", 0.859, 0.013, 0.6916], ["O", 0.0301, 0.7302, 0.8007], ["O", 0.167, 0.4579, 0.9428], ["O", 0.3701, 0.8907, 0.4577], ["O", 0.73, 0.6656, 0.7475], ["O", 0.4203, 0.8475, 0.9707], ["Sr", 0.0289, 0.9578, 0.8065], ["O", 0.0941, 0.711, 0.9634], ["O", 0.6092, 0.2577, 0.5613], ["O", 0.8197, 0.3214, 0.9835], ["O", 0.9944, 0.1707, 0.8109], ["Sr", 0.2109, 0.9679, 0.5049], ["O", 0.4839, 0.2049, 0.8072], ["O", 0.2045, 0.6177, 0.7503], ["Hf", 0.3658, 0.2089, 0.7582], ["O", 0.6349, 0.2342, 0.4797], ["O", 0.0775, 0.4854, 0.4811], ["Hf", 0.0326, 0.594, 0.8364], ["O", 0.4832, 0.7084, 0.8778], ["O", 0.361, 0.0592, 0.9407], ["O", 0.7883, 0.7848, 0.4894], ["O", 0.8495, 0.4334, 0.6049], ["O", 0.4826, 0.9481, 0.6362], ["O", 0.6722, 0.5441, 0.8659], ["O", 0.931, 0.6548, 0.884], ["O", 0.3924, 0.4483, 0.4475], ["Hf", 0.5255, 0.565, 0.9109], ["O", 0.6906, 0.7603, 0.8266], ["Sr", 0.9879, 0.203, 0.5003], ["Hf", 0.5453, 0.8479, 0.8458], ["O", 0.7048, 0.0444, 0.7288], ["Hf", 0.7062, 0.2614, 0.9439], ["O", 0.3749, 0.481, 0.5333], ["O", 0.4547, 0.4197, 0.6692], ["O", 0.2821, 0.1937, 0.7042], ["Hf", 0.795, 0.664, 0.6877], ["Hf", 0.3081, 0.3239, 0.6617], ["O", 0.7118, 0.4798, 0.6928], ["O", 0.7951, 0.2983, 0.8892], ["Hf", 0.2718, 0.4889, 0.4872], ["O", 0.8465, 0.8015, 0.5777], ["Sr", 0.3969, 0.5934, 0.7965], ["O", 0.8688, 0.5157, 0.8226], ["Hf", 0.6155, 0.1281, 0.7723], ["O", 0.2685, 0.1029, 0.7939], ["Sr", 0.5985, 0.4329, 0.5093], ["O", 0.0061, 0.2184, 0.575], ["Hf", 0.5644, 0.4516, 0.7235], ["O", 0.7384, 0.0753, 0.9425], ["Sr", 0.5796, 0.7842, 0.5093], ["O", 0.577, 0.1808, 0.9792], ["Sr", 0.5571, 0.1142, 0.6748], ["O", 0.006, 0.442, 0.8826], ["O", 0.4236, 0.4637, 0.8676], ["O", 0.4714, 0.5946, 0.7269], ["O", 0.6404, 0.4272, 0.9339], ["O", 0.2089, 0.8745, 0.7624], ["O", 0.9229, 0.9806, 0.8675], ["Hf", 0.0681, 0.749, 0.7367], ["O", 0.0209, 0.9519, 0.5584], ["Sr", 0.6319, 0.8481, 0.7474], ["Hf", 0.5421, 0.0481, 0.9363], ["O", 0.3602, 0.5738, 0.9329], ["O", 0.1594, 0.6277, 0.8833], ["O", 0.6023, 0.6088, 0.4551], ["Sr", 0.2994, 0.7762, 0.9119], ["Sr", 0.9631, 0.4433, 0.6788], ["O", 0.1911, 0.4339, 0.6943], ["Hf", 0.1715, 0.4504, 0.7561], ["O", 0.9813, 0.9103, 0.7307], ["O", 0.9959, 0.0204, 0.6485], ["Sr", 0.2341, 0.2366, 0.9581], ["O", 0.9838, 0.9222, 0.4801], ["Hf", 0.8302, 0.6151, 0.5878], ["O", 0.6014, 0.4838, 0.7856], ["Hf", 0.0399, 0.5785, 0.93], ["Sr", 0.6768, 0.8733, 0.6189], ["Sr", 0.3608, 0.141, 0.8623], ["O", 0.1526, 0.7714, 0.6838], ["O", 0.5857, 0.9934, 0.475], ["O", 0.8824, 0.8552, 0.9743], ["Sr", 0.0098, 0.6855, 0.4924], ["O", 0.2286, 0.2883, 0.8864], ["Sr", 0.6172, 0.4678, 0.6187], ["Hf", 0.3489, 0.9388, 0.7863], ["O", 0.6828, 0.5761, 0.5556], ["Hf", 0.0832, 0.0706, 0.5946], ["O", 0.5634, 0.1767, 0.8978], ["O", 0.8795, 0.3506, 0.4584], ["O", 0.2279, 0.1011, 0.5605], ["Hf", 0.8269, 0.4779, 0.8879], ["O", 0.0326, 0.1983, 0.9561], ["O", 0.6954, 0.6595, 0.6354], ["O", 0.4628, 0.7995, 0.7903], ["Hf", 0.8489, 0.9155, 0.5295], ["O", 0.8133, 0.0961, 0.5262], ["O", 0.3285, 0.3792, 0.7663], ["Sr", 0.3086, 0.6271, 0.6853], ["O", 0.9211, 0.6335, 0.6439], ["O", 0.868, 0.5339, 0.9446], ["O", 0.7435, 0.2301, 0.7959], ["Hf", 0.9089, 0.2507, 0.7708], ["Hf", 0.6208, 0.1031, 0.523], ["O", 0.4574, 0.0588, 0.5488], ["O", 0.3717, 0.9283, 0.8484], ["O", 0.9526, 0.6282, 0.7197], ["Hf", 0.2515, 0.46, 0.8833], ["Sr", 0.8288, 0.833, 0.9033], ["O", 0.5385, 0.2626, 0.732], ["Sr", 0.5933, 0.3458, 0.8438], ["O", 0.3857, 0.3561, 0.9836], ["O", 0.5982, 0.6447, 0.9648], ["O", 0.675, 0.9366, 0.5479], ["Sr", 0.753, 0.0872, 0.8608], ["O", 0.7519, 0.0723, 0.6468], ["O", 0.2309, 0.6704, 0.4809], ["O", 0.2174, 0.9691, 0.6236], ["O", 0.179, 0.488, 0.8221], ["Sr", 0.0144, 0.2212, 0.8839], ["Sr", 0.8013, 0.218, 0.5941], ["Sr", 0.0375, 0.7971, 0.6199], ["O", 0.1265, 0.0996, 0.4542], ["O", 0.6061, 0.9278, 0.8971], ["Sr", 0.1703, 0.9941, 0.6959], ["Hf", 0.7246, 0.6028, 0.8031], ["O", 0.2279, 0.3681, 0.612], ["Sr", 0.3587, 0.2763, 0.5554], ["O", 0.2344, 0.3076, 0.4925]]}, "structure_after_r2scan": {"lattice_angstrom": [[11.355, 0.0, 0.0], [0.0, 11.355, 0.0], [0.0, 0.0, 33.056]], "sites_fractional": [["Ga", 0.0131, 0.9961, 0.4299], ["In", 0.236, 0.2297, 0.43], ["Ga", 0.9837, 0.4438, 0.435], ["In", 0.2707, 0.757, 0.4276], ["Ga", 0.4924, 0.9708, 0.4287], ["In", 0.7421, 0.2478, 0.427], ["Ga", 0.5133, 0.5278, 0.4257], ["In", 0.7475, 0.7335, 0.4306], ["P", 0.1106, 0.3605, 0.3859], ["P", 0.3937, 0.1241, 0.3895], ["P", 0.1145, 0.8655, 0.3871], ["P", 0.3864, 0.6277, 0.3821], ["P", 0.61, 0.378, 0.386], ["P", 0.8845, 0.1189, 0.3884], ["P", 0.6175, 0.8613, 0.3854], ["P", 0.8992, 0.6146, 0.3925], ["Ga", 0.9944, 0.243, 0.3428], ["In", 0.2518, 0.0015, 0.3456], ["Ga", 0.9983, 0.7443, 0.3444], ["In", 0.2448, 0.4949, 0.344], ["Ga", 0.4994, 0.2505, 0.3436], ["In", 0.7479, 0.9968, 0.3442], ["Ga", 0.5019, 0.7501, 0.3408], ["In", 0.7532, 0.5023, 0.3455], ["P", 0.1144, 0.125, 0.3006], ["P", 0.3856, 0.375, 0.3006], ["P", 0.1144, 0.625, 0.3006], ["P", 0.3856, 0.875, 0.3006], ["P", 0.6144, 0.125, 0.3006], ["P", 0.8856, 0.375, 0.3006], ["P", 0.6144, 0.625, 0.3006], ["P", 0.8856, 0.875, 0.3006], ["Ga", 0.0, 0.0, 0.2576], ["In", 0.25, 0.25, 0.2576], ["Ga", 0.0, 0.5, 0.2576], ["In", 0.25, 0.75, 0.2576], ["Ga", 0.5, 0.0, 0.2576], ["In", 0.75, 0.25, 0.2576], ["Ga", 0.5, 0.5, 0.2576], ["In", 0.75, 0.75, 0.2576], ["P", 0.1144, 0.375, 0.2147], ["P", 0.3856, 0.125, 0.2147], ["P", 0.1144, 0.875, 0.2147], ["P", 0.3856, 0.625, 0.2147], ["P", 0.6144, 0.375, 0.2147], ["P", 0.8856, 0.125, 0.2147], ["P", 0.6144, 0.875, 0.2147], ["P", 0.8856, 0.625, 0.2147], ["Ga", 0.0, 0.25, 0.1718], ["In", 0.25, 0.0, 0.1718], ["Ga", 0.0, 0.75, 0.1718], ["In", 0.25, 0.5, 0.1718], ["Ga", 0.5, 0.25, 0.1718], ["In", 0.75, 0.0, 0.1718], ["Ga", 0.5, 0.75, 0.1718], ["In", 0.75, 0.5, 0.1718], ["P", 0.1144, 0.125, 0.1288], ["P", 0.3856, 0.375, 0.1288], ["P", 0.1144, 0.625, 0.1288], ["P", 0.3856, 0.875, 0.1288], ["P", 0.6144, 0.125, 0.1288], ["P", 0.8856, 0.375, 0.1288], ["P", 0.6144, 0.625, 0.1288], ["P", 0.8856, 0.875, 0.1288], ["Ga", 0.0051, 0.0019, 0.0861], ["In", 0.2324, 0.2628, 0.0842], ["Ga", 0.9964, 0.5031, 0.0836], ["In", 0.2476, 0.7528, 0.0849], ["Ga", 0.5037, 0.9974, 0.0866], ["In", 0.7455, 0.255, 0.0855], ["Ga", 0.4961, 0.5067, 0.0871], ["In", 0.7501, 0.7505, 0.0845], ["P", 0.1062, 0.3902, 0.0357], ["P", 0.3782, 0.1241, 0.0489], ["P", 0.1266, 0.8896, 0.039], ["P", 0.3898, 0.6332, 0.0426], ["P", 0.6178, 0.3957, 0.0451], ["P", 0.8856, 0.1246, 0.0463], ["P", 0.6223, 0.8827, 0.0401], ["P", 0.8806, 0.6255, 0.0397], ["Ga", 0.9592, 0.2613, 0.9992], ["In", 0.3094, 0.9733, 0.9979], ["Ga", 0.991, 0.7716, 0.0027], ["In", 0.2808, 0.5085, 0.9915], ["Ga", 0.482, 0.2718, 0.0142], ["In", 0.7823, 0.992, 0.9984], ["Ga", 0.5166, 0.7445, 0.9979], ["In", 0.7329, 0.5144, 0.9898], ["O", 0.3862, 0.1899, 0.6269], ["Sr", 0.0657, 0.4175, 0.5641], ["O", 0.9891, 0.3868, 0.7493], ["O", 0.7682, 0.8348, 0.6858], ["O", 0.6027, 0.9899, 0.8108], ["O", 0.901, 0.1597, 0.7194], ["O", 0.9714, 0.6038, 0.5571], ["Hf", 0.3566, 0.037, 0.6], ["O", 0.4369, 0.0336, 0.7462], ["Hf", 0.8429, 0.0096, 0.6906], ["O", 0.0162, 0.7383, 0.7994], ["O", 0.1711, 0.46, 0.9384], ["O", 0.3693, 0.8894, 0.4528], ["O", 0.7216, 0.6566, 0.7476], ["O", 0.4375, 0.8658, 0.969], ["Sr", 0.0205, 0.9659, 0.8029], ["O", 0.089, 0.7063, 0.9631], ["O", 0.5918, 0.2542, 0.5566], ["O", 0.8083, 0.3159, 0.9822], ["O", 0.9763, 0.1753, 0.8081], ["Sr", 0.2514, 0.9959, 0.5022], ["O", 0.4664, 0.2032, 0.8075], ["O", 0.1901, 0.6188, 0.7494], ["Hf", 0.3467, 0.2059, 0.7593], ["O", 0.6448, 0.2195, 0.4772], ["O", 0.075, 0.4852, 0.4788], ["Hf", 0.0194, 0.6037, 0.8348], ["O", 0.472, 0.702, 0.8769], ["O", 0.3498, 0.0584, 0.9392], ["O", 0.791, 0.7756, 0.4904], ["O", 0.8199, 0.4293, 0.6046], ["O", 0.4658, 0.9464, 0.6329], ["O", 0.6639, 0.5365, 0.8665], ["O", 0.922, 0.655, 0.884], ["O", 0.4329, 0.4859, 0.4716], ["Hf", 0.5109, 0.5644, 0.914], ["O", 0.6744, 0.7539, 0.8243], ["Sr", 0.9585, 0.1764, 0.4983], ["Hf", 0.5315, 0.8423, 0.8452], ["O", 0.6896, 0.0412, 0.7289], ["Hf", 0.69, 0.2581, 0.9431], ["O", 0.2751, 0.482, 0.5454], ["O", 0.4346, 0.4202, 0.6682], ["O", 0.2638, 0.1899, 0.7046], ["Hf", 0.7824, 0.6561, 0.6873], ["Hf", 0.289, 0.3157, 0.6621], ["O", 0.6901, 0.4765, 0.6925], ["O", 0.7824, 0.2966, 0.8888], ["Hf", 0.2616, 0.4943, 0.4888], ["O", 0.834, 0.7956, 0.5776], ["Sr", 0.3793, 0.5944, 0.7956], ["O", 0.8598, 0.5164, 0.8218], ["Hf", 0.5982, 0.1271, 0.7718], ["O", 0.2519, 0.0961, 0.7948], ["Sr", 0.645, 0.4195, 0.505], ["O", 0.9839, 0.2164, 0.5698], ["Hf", 0.5436, 0.4474, 0.7227], ["O", 0.7278, 0.0682, 0.9425], ["Sr", 0.5842, 0.7501, 0.5116], ["O", 0.5657, 0.1733, 0.9793], ["Sr", 0.539, 0.105, 0.6753], ["O", 0.0037, 0.4393, 0.8811], ["O", 0.3942, 0.4619, 0.8741], ["O", 0.4547, 0.5921, 0.7273], ["O", 0.6175, 0.4193, 0.9356], ["O", 0.197, 0.8724, 0.7597], ["O", 0.9164, 0.9883, 0.8669], ["Hf", 0.056, 0.7482, 0.7347], ["O", 0.0035, 0.955, 0.5582], ["Sr", 0.6294, 0.8429, 0.7497], ["Hf", 0.5334, 0.0371, 0.9374], ["O", 0.3715, 0.6065, 0.9454], ["O", 0.1503, 0.6273, 0.881], ["O", 0.6285, 0.6095, 0.4532], ["Sr", 0.2912, 0.777, 0.9116], ["Sr", 0.9642, 0.4386, 0.6722], ["O", 0.1819, 0.4378, 0.6933], ["Hf", 0.1526, 0.4512, 0.7537], ["O", 0.9682, 0.9098, 0.7288], ["O", 0.9794, 0.0253, 0.6466], ["Sr", 0.2262, 0.2383, 0.9558], ["O", 0.9504, 0.9488, 0.4781], ["Hf", 0.8181, 0.6074, 0.5873], ["O", 0.5825, 0.4789, 0.7858], ["Hf", 0.0348, 0.577, 0.9285], ["Sr", 0.6612, 0.8663, 0.6186], ["Sr", 0.3496, 0.1285, 0.863], ["O", 0.1394, 0.7721, 0.6818], ["O", 0.5823, 0.987, 0.4727], ["O", 0.8806, 0.856, 0.9742], ["Sr", 0.0079, 0.6887, 0.494], ["O", 0.206, 0.271, 0.8823], ["Sr", 0.603, 0.4652, 0.6193], ["Hf", 0.3355, 0.9342, 0.785], ["O", 0.6668, 0.5784, 0.554], ["Hf", 0.0691, 0.0778, 0.5926], ["O", 0.5531, 0.1694, 0.8981], ["O", 0.8665, 0.3553, 0.4588], ["O", 0.216, 0.1154, 0.5602], ["Hf", 0.8222, 0.4733, 0.8856], ["O", 0.0254, 0.197, 0.9554], ["O", 0.6823, 0.6543, 0.635], ["O", 0.4508, 0.7969, 0.7889], ["Hf", 0.8338, 0.9116, 0.5303], ["O", 0.7917, 0.0899, 0.5309], ["O", 0.3063, 0.3754, 0.7668], ["Sr", 0.2966, 0.6262, 0.6839], ["O", 0.9087, 0.629, 0.6421], ["O", 0.8638, 0.5253, 0.9429], ["O", 0.7253, 0.2296, 0.795], ["Hf", 0.8895, 0.2528, 0.7681], ["Hf", 0.6088, 0.0934, 0.5209], ["O", 0.4352, 0.0534, 0.5441], ["O", 0.3577, 0.9187, 0.8478], ["O", 0.9436, 0.6253, 0.7175], ["Hf", 0.217, 0.4419, 0.8768], ["Sr", 0.8227, 0.837, 0.904], ["O", 0.5174, 0.2592, 0.7316], ["Sr", 0.5698, 0.3452, 0.8461], ["O", 0.3763, 0.3544, 0.9845], ["O", 0.6078, 0.6479, 0.9636], ["O", 0.6569, 0.9239, 0.5464], ["Sr", 0.7365, 0.0856, 0.8594], ["O", 0.7319, 0.0654, 0.6464], ["O", 0.224, 0.6754, 0.4806], ["O", 0.2032, 0.9718, 0.621], ["O", 0.1552, 0.4869, 0.8185], ["Sr", 0.9962, 0.2031, 0.883], ["Sr", 0.7839, 0.2133, 0.5945], ["Sr", 0.0212, 0.8012, 0.6193], ["O", 0.1247, 0.0982, 0.4533], ["O", 0.598, 0.9232, 0.8954], ["Sr", 0.1545, 0.9937, 0.6936], ["Hf", 0.7087, 0.5946, 0.8028], ["O", 0.1816, 0.3333, 0.6178], ["Sr", 0.3574, 0.2806, 0.5531], ["O", 0.259, 0.3096, 0.4848]]}, "definitions": "The barrier for holes is the channel's valence edge less the insulator's, and that for electrons is the insulator's conduction edge less the channel's. By our own rule, the glass's valence edge passes over one filled level for every 20 anions, which in oxides usually puts it 0.2 to 0.7 eV under the highest, and with nitrogen can put it further. Its conduction edge passes over up to as many empty levels that are spread over fewer than ten atoms.", "run_times": ["r²SCAN and HSE06 on the channel's crystal in our DFT code (8 atoms): 85 s on 16 vCPUs (Intel Xeon).", "melt, quench and vibrations of the glass with PET-MAD, 6 runs (100 atoms): 870 to 2,480 s each on 4 vCPUs (AMD EPYC, Intel Xeon).", "r²SCAN relaxation of the glass in our DFT code, 6 runs (100 atoms): 321 to 1,198 s each on 16 vCPUs (AMD EPYC, Intel Xeon).", "levels of the glass in our DFT code, once with HSE06 and twice with dielectric-dependent PBE0, 6 runs (100 atoms): 383 to 1,085 s each on 16 vCPUs (AMD EPYC, Intel Xeon).", "melt and quench of the insulator on the channel with PET-MAD, 10 runs (225 atoms): 670 to 1,785 s each on 16 vCPUs (AMD EPYC, Intel Xeon).", "r²SCAN relaxation of the stack in our DFT code, 10 runs (225 atoms): 335 to 938 s each on 16 vCPUs (AMD EPYC, Intel Xeon)."]}